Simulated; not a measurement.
{"formula": "Sc3Nb", "space_group": "I4/mmm", "property": "plasma frequency and Fermi velocity", "method": {"name": "r²SCAN", "program": "The DFT code and BoltzTraP2 26.3.1", "known_error": "In our tests on 28 metals, its plasma frequencies missed the measured ones by 13% in the median and were mostly too high, most of all in the magnets Fe and FeSn, at 1.7 and 2.6 times the measured."}, "notes": ["BoltzTraP2 interpolated the bands from 210 irreducible k-points. The sums over the Fermi surface are at 300 K, without spin–orbit coupling. The plasma frequency is Drude's, unscreened. All electrons are taken to have one mean free path λ, which isn't calculated. Correlations that make electrons heavier are left out."], "structure": {"cell": {"a": 4.46, "c": 8.924}, "sites": [["Sc", "2a", 0, 0, 0], ["Sc", "4d", 0, 0.5, 0.25], ["Nb", "2b", 0, 0, 0.5]], "relaxed_in": "r²SCAN", "starting_structure": "a calculated one from the Alexandria database"}, "values": {"plasma_frequency_eV": 2.37, "rms_fermi_velocity_1e5_m_per_s": 2.4, "resistivity_times_mean_free_path_1e-16_ohm_m2": 24.4, "lowest_plasma_frequency_eV": 2.14, "highest_plasma_frequency_eV": 2.78, "resistivity_times_mean_free_path_along_best_axis_1e-16_ohm_m2": 18.6, "resistivity_times_mean_free_path_along_worst_axis_1e-16_ohm_m2": 28.9}, "ground_state": {"method": "r²SCAN", "program": "dft", "energy_above_hull_meV_per_atom": 143, "magnetic_order": "none"}, "notes_on_the_results": {"notes": ["The plasma frequency is 2.14 eV in the ab plane and 2.78 along c, with a root mean square of 2.37. On their own k-mesh, these sums have 0.83 states per eV and atom at the Fermi level.", "The resistivity times λ is 28.9 × 10⁻¹⁶ Ω m² in the ab plane and 18.6 along c, with a harmonic mean of 24.4."]}, "run_times": {"this_property": ["r²SCAN single point with band energies, 3 runs (4 atoms, 600 k-points): from 12 s (bands at 89 k-points) to 23 s (bands at 320 k-points) on 4 vCPUs (Intel Xeon), summing to 49 s.", "BoltzTraP2, band interpolation and Boltzmann transport, 2 runs (4 atoms, 6 bands): 4 s (89 irreducible k-points) and 4 s (210 irreducible k-points) on 4 vCPUs (AMD EPYC).", "Together these used 3.8 vCPU-minutes."]}}